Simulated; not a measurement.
{"material": "Pt₃Sn(111) on B-ended TiB₂(0001) (aluminium diboride structure)", "family": "metal films on borides", "design": {"metal": "Pt3Sn(111)", "substrate": "TiB2(0001):B"}, "interface": "Pt₃Sn(111) on B-ended TiB₂(0001) (aluminium diboride structure)", "metal_structure": "L1₂", "model": "A clean film on a clean face, at 0 K. It is strained to a common cell with at least six of its atoms to a layer, and never to a smaller one or a multiple of that, even where the two lattices match, so it usually meets the face at many different sites. The work of adhesion is the work to part them, or twice the metal's surface energy if that is less. The contact angle follows from it by the Young–Dupré equation.", "method": "r²SCAN+rVV10 with PAW at 450 eV, in the DFT code. The learned potential PET-MAD searched for the face's reconstruction and the film's placing, and DFT relaxed the lowest that it found, with the ceramic's lower half held and the film's outer layers rigid. There is no dipole correction. The metal's surface energy is for the film's own strain, by r²SCAN+rVV10, with its own PAW datasets and a smooth cutoff centred on 570 eV. The crystal was strained in the plane as the film is, and its planes' spacing was relaxed. A slab of eight such planes, with one cell in the plane and so no room to reconstruct, was relaxed, and counted from that crystal. With no strain that method gives 1.71 J/m², against 1.71 at 450 eV in the DFT code. Each material's crystal, the ceramic's surface energy and an insulator's band edges were calculated once beforehand, and aren't among this design's timed runs. The crystals and edges are from the DFT code, and a surface energy whose method isn't given above is from the DFT code.", "check_against_measurements": {"summary": "The work of adhesion was compared with published wetting, mostly read at second hand (Samsonov 1973, Passerone 2006 and 2007, and others). Nearly all is of liquid drops, whose works were divided by 0.78, the median ratio of the liquids' measured tensions to the calculated surface energies. On 18 pairs, changes were 1.21 J/m² off, against 1.36 for predicting none. All 18 were calculated to wet fully, though 13 were measured at over 90°, perhaps on oxidised faces. Each value is then twice the metal's surface energy, whatever the substrate. With one disputed pair, Cu on TiB₂, the method is no better than predicting no change. The height is unchecked. Those pairs are all on TiB₂, ZrB₂ and HfB₂, so the other borides are unchecked, as are films of Sb, Bi and compounds.", "properties": {"work of adhesion": {"bar": "missed, with an error in a change of 1.21 J/m² where at most 0.45 was allowed, and 55% of signs right where 80% were needed", "least_change_taken_as_resolved": "1.3 J/m²"}}}, "warnings": ["The film is perfectly ordered, and none of its elements is let gather at a face. Its contact angle is only formal."], "caution": "Some of these results are doubtful; see the notes after them.", "work_of_adhesion_J_per_m2": 2.82, "work_to_part_J_per_m2": 3.33, "work_to_part_before_sides_relax_J_per_m2": 3.89, "work_to_part_by_PET_MAD_J_per_m2": 2.3, "given_back_as_sides_relax_J_per_m2": {"film": 0.46, "ceramic": 0.11}, "contact_angle_degrees": 0, "metal_surface_energy_J_per_m2": 1.41, "ceramic_surface_energy_mean_of_both_faces_J_per_m2": 4.68, "first_layer_above_highest_ceramic_atom_angstrom": 2.09, "first_layer_to_nearest_ceramic_atom": {"Pt–Ti": {"least_angstrom": 2.99, "mean_angstrom": 3.84, "film_atoms": 12, "film_atoms_near_the_least": 1, "near_means_within_angstrom": 0.35}, "Pt–B": {"least_angstrom": 2.16, "mean_angstrom": 2.25, "film_atoms": 12, "film_atoms_near_the_least": 12, "near_means_within_angstrom": 0.35}, "Sn–Ti": {"least_angstrom": 4.12, "mean_angstrom": 4.13, "film_atoms": 4, "film_atoms_near_the_least": 4, "near_means_within_angstrom": 0.35}, "Sn–B": {"least_angstrom": 2.47, "mean_angstrom": 2.61, "film_atoms": 4, "film_atoms_near_the_least": 4, "near_means_within_angstrom": 0.35}}, "in_the_top_angstrom_of_a_cell_of_the_bare_face": "2 B", "area_angstrom2": 102.9, "film_principal_strains": [-0.039, -0.039], "angle_as_laid_between_film_shortest_in_plane_bond_and_face_shortest_repeat_degrees": 13.9, "k_mesh": [3, 3, 1], "crystals": ["Pt₃Sn is indexed in Pm-3m, with a = 4.010 Å, as DFT relaxed it. It started from the Crystallography Open Database's entry 1523555, which PET-MAD relaxed first."], "structure_relaxed_by_PET_MAD": {"cell_angstrom": [[-10.579, 2.618, 0.0], [3.023, -10.47, 0.0], [0.0, 0.0, 28.393]], "elements": ["Ti", "Ti", "Ti", "Ti", "Ti", "Ti", "Ti", "Ti", "Ti", "Ti", "Ti", "Ti", "Ti", "B", "B", "B", "B", "B", "B", "B", "B", "B", "B", "B", "B", "B", "B", "B", "B", "B", "B", "B", "B", "B", "B", "B", "B", "B", "B", "Ti", "Ti", "Ti", "Ti", "Ti", "Ti", "Ti", "Ti", "Ti", "Ti", "Ti", "Ti", "Ti", "B", "B", "B", "B", "B", "B", "B", "B", "B", "B", "B", "B", "B", "B", "B", "B", "B", "B", "B", "B", "B", "B", "B", "B", "B", "B", "Ti", "Ti", "Ti", "Ti", "Ti", "Ti", "Ti", "Ti", "Ti", "Ti", "Ti", "Ti", "Ti", "B", "B", "B", "B", "B", "B", "B", "B", "B", "B", "B", "B", "B", "B", "B", "B", "B", "B", "B", "B", "B", "B", "B", "B", "B", "B", "Pt", "Pt", "Pt", "Pt", "Pt", "Pt", "Pt", "Pt", "Pt", "Pt", "Pt", "Pt", "Sn", "Sn", "Sn", "Sn", "Pt", "Pt", "Pt", "Pt", "Pt", "Pt", "Pt", "Pt", "Pt", "Pt", "Pt", "Pt", "Sn", "Sn", "Sn", "Sn", "Pt", "Pt", "Pt", "Pt", "Pt", "Pt", "Pt", "Pt", "Pt", "Pt", "Pt", "Pt", "Sn", "Sn", "Sn", "Sn", "Pt", "Pt", "Pt", "Pt", "Pt", "Pt", "Pt", "Pt", "Pt", "Pt", "Pt", "Pt", "Sn", "Sn", "Sn", "Sn"], "positions_angstrom": [[-4.534, -7.853, 5.5], [-6.045, -5.235, 5.5], [-7.556, -2.617, 5.5], [-9.067, 0.0, 5.5], [-1.511, -7.853, 5.5], [-3.022, -5.235, 5.5], [-4.534, -2.617, 5.5], [-6.045, 0.0, 5.5], [1.512, -7.853, 5.5], [0.0, -5.235, 5.5], [-1.511, -2.617, 5.5], [-3.022, 0.0, 5.5], [-7.556, -7.853, 5.5], [-4.534, -6.108, 7.03], [-6.045, -3.49, 7.03], [-7.556, -0.872, 7.03], [-9.068, 1.745, 7.03], [-1.511, -6.108, 7.03], [-3.022, -3.49, 7.03], [-4.534, -0.872, 7.03], [-3.022, -8.725, 7.03], [1.511, -6.108, 7.03], [0.0, -3.49, 7.03], [-1.511, -0.872, 7.03], [0.0, -8.725, 7.03], [-7.556, -6.108, 7.03], [-3.022, -6.98, 7.03], [-4.534, -4.363, 7.03], [-6.045, -1.745, 7.03], [-7.556, 0.873, 7.03], [0.0, -6.98, 7.03], [-1.511, -4.363, 7.03], [-3.022, -1.745, 7.03], [-4.534, 0.873, 7.03], [-7.556, -4.363, 7.03], [-9.068, -1.745, 7.03], [0.0, -1.745, 7.03], [1.511, -9.598, 7.03], [-6.045, -6.98, 7.03], [-4.534, -7.853, 8.648], [-6.045, -5.235, 8.648], [-7.556, -2.618, 8.648], [-9.068, 0.0, 8.648], [-1.511, -7.853, 8.648], [-3.022, -5.235, 8.648], [-4.534, -2.618, 8.648], [-6.045, 0.0, 8.648], [1.511, -7.853, 8.648], [0.0, -5.235, 8.648], [-1.511, -2.618, 8.648], [-3.022, 0.0, 8.648], [0.0, 0.0, 8.648], [-4.532, -6.11, 10.261], [-6.044, -3.492, 10.247], [-7.555, -0.871, 10.264], [-9.066, 1.746, 10.26], [-1.507, -6.107, 10.264], [-3.021, -3.493, 10.259], [-4.531, -0.877, 10.269], [-3.022, -8.729, 10.262], [1.513, -6.103, 10.262], [0.002, -3.49, 10.26], [-1.514, -0.87, 10.25], [-0.001, -8.728, 10.263], [-7.557, -6.105, 10.255], [-3.02, -6.982, 10.256], [-4.533, -4.363, 10.264], [-6.044, -1.748, 10.264], [-7.555, 0.874, 10.246], [0.002, -6.977, 10.263], [-1.507, -4.365, 10.251], [-3.023, -1.746, 10.258], [-4.534, 0.868, 10.26], [-7.554, -4.36, 10.261], [-9.068, -1.741, 10.265], [0.001, -1.742, 10.256], [1.508, -9.598, 10.262], [-6.044, -6.978, 10.257], [-4.532, -7.85, 11.874], [-6.042, -5.235, 11.878], [-7.551, -2.606, 11.878], [-9.057, 0.016, 11.886], [-1.51, -7.86, 11.872], [-3.022, -5.249, 11.879], [-4.544, -2.633, 11.892], [-6.044, -0.016, 11.878], [1.512, -7.842, 11.868], [0.019, -5.232, 11.901], [-1.508, -2.619, 11.869], [-3.04, 0.0, 11.902], [0.003, 0.015, 11.87], [-4.544, -6.126, 13.481], [-6.054, -3.515, 13.355], [-7.542, -0.852, 13.483], [-9.058, 1.754, 13.456], [-1.523, -6.122, 13.453], [-3.041, -3.528, 13.418], [-4.539, -0.885, 13.531], [-3.015, -8.741, 13.462], [1.512, -6.101, 13.436], [0.036, -3.492, 13.432], [-1.513, -0.835, 13.332], [0.003, -8.711, 13.448], [-7.556, -6.093, 13.393], [-3.024, -6.997, 13.407], [-4.538, -4.375, 13.488], [-6.058, -1.771, 13.513], [-7.547, 0.891, 13.348], [0.0, -6.99, 13.456], [-1.508, -4.395, 13.347], [-3.05, -1.744, 13.399], [-4.532, 0.861, 13.431], [-7.564, -4.355, 13.468], [-9.052, -1.74, 13.49], [0.022, -1.702, 13.417], [1.526, -9.578, 13.454], [-6.041, -6.971, 13.452], [-11.682, -9.6, 15.676], [-13.232, -4.453, 15.551], [-6.516, -11.327, 15.626], [-7.932, -6.037, 15.54], [-11.094, -12.219, 15.624], [-12.486, -7.057, 15.592], [-5.687, -13.837, 15.615], [-7.039, -8.649, 15.611], [-9.087, -10.422, 14.828], [-10.617, -5.226, 15.563], [-3.827, -11.782, 15.615], [-5.298, -6.524, 15.611], [-3.086, -14.373, 15.821], [-4.502, -9.176, 15.817], [-8.435, -13.029, 15.94], [-9.767, -7.881, 15.941], [-4.217, -13.307, 18.134], [-5.724, -8.076, 18.172], [-9.522, -11.994, 18.167], [-11.009, -6.751, 18.152], [-6.474, -5.455, 18.114], [-4.972, -10.693, 18.116], [-11.772, -4.153, 18.146], [-10.241, -9.389, 18.218], [-1.572, -13.938, 18.168], [-3.074, -8.721, 18.125], [-6.85, -12.656, 18.228], [-8.346, -7.412, 18.174], [-9.118, -4.8, 18.096], [-7.622, -10.049, 18.0], [-3.838, -6.103, 18.099], [-2.32, -11.332, 18.12], [-1.97, -15.495, 20.578], [-3.481, -10.26, 20.578], [-7.259, -14.186, 20.578], [-8.77, -8.951, 20.578], [-2.725, -12.877, 20.578], [-4.236, -7.642, 20.578], [-8.015, -11.568, 20.578], [-9.526, -6.333, 20.578], [-4.614, -14.841, 20.578], [-6.126, -9.605, 20.578], [-9.904, -13.532, 20.578], [-11.415, -8.297, 20.578], [-10.66, -10.914, 20.578], [-12.171, -5.679, 20.578], [-5.37, -12.223, 20.578], [-6.881, -6.988, 20.578], [-11.793, -9.824, 22.893], [-13.304, -4.588, 22.893], [-6.503, -11.132, 22.893], [-8.015, -5.897, 22.893], [-11.037, -12.441, 22.893], [-12.548, -7.206, 22.893], [-5.748, -13.75, 22.893], [-7.259, -8.515, 22.893], [-9.148, -10.478, 22.893], [-10.659, -5.243, 22.893], [-3.859, -11.787, 22.893], [-5.37, -6.552, 22.893], [-3.103, -14.404, 22.893], [-4.614, -9.169, 22.893], [-8.392, -13.095, 22.893], [-9.904, -7.86, 22.893]]}, "structure_relaxed_by_DFT": {"cell_angstrom": [[-10.579, 2.618, 0.0], [3.023, -10.47, 0.0], [0.0, 0.0, 28.393]], "elements": ["Ti", "Ti", "Ti", "Ti", "Ti", "Ti", "Ti", "Ti", "Ti", "Ti", "Ti", "Ti", "Ti", "B", "B", "B", "B", "B", "B", "B", "B", "B", "B", "B", "B", "B", "B", "B", "B", "B", "B", "B", "B", "B", "B", "B", "B", "B", "B", "Ti", "Ti", "Ti", "Ti", "Ti", "Ti", "Ti", "Ti", "Ti", "Ti", "Ti", "Ti", "Ti", "B", "B", "B", "B", "B", "B", "B", "B", "B", "B", "B", "B", "B", "B", "B", "B", "B", "B", "B", "B", "B", "B", "B", "B", "B", "B", "Ti", "Ti", "Ti", "Ti", "Ti", "Ti", "Ti", "Ti", "Ti", "Ti", "Ti", "Ti", "Ti", "B", "B", "B", "B", "B", "B", "B", "B", "B", "B", "B", "B", "B", "B", "B", "B", "B", "B", "B", "B", "B", "B", "B", "B", "B", "B", "Pt", "Pt", "Pt", "Pt", "Pt", "Pt", "Pt", "Pt", "Pt", "Pt", "Pt", "Pt", "Sn", "Sn", "Sn", "Sn", "Pt", "Pt", "Pt", "Pt", "Pt", "Pt", "Pt", "Pt", "Pt", "Pt", "Pt", "Pt", "Sn", "Sn", "Sn", "Sn", "Pt", "Pt", "Pt", "Pt", "Pt", "Pt", "Pt", "Pt", "Pt", "Pt", "Pt", "Pt", "Sn", "Sn", "Sn", "Sn", "Pt", "Pt", "Pt", "Pt", "Pt", "Pt", "Pt", "Pt", "Pt", "Pt", "Pt", "Pt", "Sn", "Sn", "Sn", "Sn"], "positions_angstrom": [[-4.534, -7.853, 5.5], [-6.045, -5.235, 5.5], [-7.556, -2.617, 5.5], [-9.067, 0.0, 5.5], [-1.511, -7.853, 5.5], [-3.022, -5.235, 5.5], [-4.534, -2.617, 5.5], [-6.045, 0.0, 5.5], [1.512, -7.853, 5.5], [0.0, -5.235, 5.5], [-1.511, -2.617, 5.5], [-3.022, 0.0, 5.5], [-7.556, -7.853, 5.5], [-4.534, -6.108, 7.03], [-6.045, -3.49, 7.03], [-7.556, -0.872, 7.03], [-9.068, 1.745, 7.03], [-1.511, -6.108, 7.03], [-3.022, -3.49, 7.03], [-4.534, -0.872, 7.03], [-3.022, -8.725, 7.03], [1.511, -6.108, 7.03], [0.0, -3.49, 7.03], [-1.511, -0.872, 7.03], [0.0, -8.725, 7.03], [-7.556, -6.108, 7.03], [-3.022, -6.98, 7.03], [-4.534, -4.363, 7.03], [-6.045, -1.745, 7.03], [-7.556, 0.873, 7.03], [0.0, -6.98, 7.03], [-1.511, -4.363, 7.03], [-3.022, -1.745, 7.03], [-4.534, 0.873, 7.03], [-7.556, -4.363, 7.03], [-9.068, -1.745, 7.03], [0.0, -1.745, 7.03], [1.511, -9.598, 7.03], [-6.045, -6.98, 7.03], [-4.534, -7.853, 8.648], [-6.045, -5.235, 8.648], [-7.556, -2.618, 8.648], [-9.068, 0.0, 8.648], [-1.511, -7.853, 8.648], [-3.022, -5.235, 8.648], [-4.534, -2.618, 8.648], [-6.045, 0.0, 8.648], [1.511, -7.853, 8.648], [0.0, -5.235, 8.648], [-1.511, -2.618, 8.648], [-3.022, 0.0, 8.648], [0.0, 0.0, 8.648], [-4.531, -6.109, 10.249], [-6.044, -3.492, 10.241], [-7.557, -0.87, 10.256], [-9.067, 1.747, 10.249], [-1.508, -6.106, 10.254], [-3.02, -3.492, 10.253], [-4.536, -0.876, 10.251], [-3.022, -8.728, 10.255], [1.512, -6.103, 10.253], [0.001, -3.488, 10.252], [-1.517, -0.873, 10.243], [-0.003, -8.726, 10.258], [-7.56, -6.107, 10.252], [-3.018, -6.98, 10.255], [-4.533, -4.364, 10.252], [-6.045, -1.749, 10.258], [-7.557, 0.874, 10.236], [0.003, -6.978, 10.259], [-1.507, -4.361, 10.244], [-3.025, -1.748, 10.255], [-4.534, 0.869, 10.255], [-7.556, -4.36, 10.256], [-9.066, -1.743, 10.251], [-0.003, -1.742, 10.249], [1.507, -9.598, 10.251], [-6.046, -6.977, 10.249], [-4.532, -7.844, 11.857], [-6.04, -5.24, 11.864], [-7.551, -2.612, 11.861], [-9.068, 0.022, 11.858], [-1.509, -7.852, 11.859], [-3.014, -5.245, 11.858], [-4.54, -2.64, 11.869], [-6.045, -0.011, 11.859], [1.508, -7.85, 11.853], [0.023, -5.226, 11.891], [-1.514, -2.617, 11.844], [-3.046, -0.005, 11.892], [-0.01, 0.008, 11.846], [-4.544, -6.121, 13.479], [-6.05, -3.51, 13.326], [-7.541, -0.856, 13.447], [-9.064, 1.755, 13.425], [-1.517, -6.109, 13.423], [-3.037, -3.523, 13.402], [-4.551, -0.887, 13.498], [-3.021, -8.735, 13.417], [1.528, -6.094, 13.448], [0.047, -3.477, 13.42], [-1.521, -0.845, 13.333], [-0.002, -8.71, 13.442], [-7.557, -6.099, 13.395], [-3.023, -6.988, 13.423], [-4.531, -4.367, 13.458], [-6.067, -1.756, 13.476], [-7.55, 0.891, 13.312], [0.01, -6.985, 13.453], [-1.502, -4.384, 13.343], [-3.057, -1.752, 13.404], [-4.55, 0.858, 13.434], [-7.555, -4.364, 13.436], [-9.05, -1.723, 13.457], [0.023, -1.703, 13.399], [1.52, -9.584, 13.438], [-6.036, -6.974, 13.433], [-11.612, -9.616, 15.556], [-13.212, -4.5, 15.549], [-6.503, -11.342, 15.6], [-7.902, -6.033, 15.529], [-11.094, -12.234, 15.57], [-12.466, -7.086, 15.595], [-5.67, -13.834, 15.598], [-7.017, -8.651, 15.555], [-9.045, -10.437, 14.833], [-10.618, -5.227, 15.509], [-3.807, -11.814, 15.568], [-5.288, -6.558, 15.556], [-3.067, -14.387, 15.774], [-4.489, -9.214, 15.755], [-8.443, -13.029, 15.919], [-9.741, -7.873, 15.92], [-4.222, -13.306, 18.09], [-5.704, -8.069, 18.127], [-9.538, -11.998, 18.143], [-10.991, -6.742, 18.108], [-6.479, -5.452, 18.084], [-4.965, -10.692, 18.086], [-11.778, -4.158, 18.094], [-10.248, -9.387, 18.176], [-1.574, -13.933, 18.133], [-3.062, -8.734, 18.087], [-6.858, -12.645, 18.2], [-8.325, -7.426, 18.124], [-9.114, -4.795, 18.094], [-7.618, -10.054, 17.973], [-3.847, -6.101, 18.069], [-2.313, -11.34, 18.068], [-1.975, -15.496, 20.554], [-3.487, -10.26, 20.554], [-7.265, -14.187, 20.554], [-8.776, -8.952, 20.554], [-2.731, -12.878, 20.554], [-4.242, -7.643, 20.554], [-8.02, -11.569, 20.554], [-9.532, -6.334, 20.554], [-4.62, -14.841, 20.554], [-6.131, -9.606, 20.554], [-9.91, -13.532, 20.554], [-11.421, -8.297, 20.554], [-10.665, -10.915, 20.554], [-12.176, -5.679, 20.554], [-5.376, -12.223, 20.554], [-6.887, -6.988, 20.554], [-11.798, -9.824, 22.869], [-13.31, -4.589, 22.869], [-6.509, -11.133, 22.869], [-8.02, -5.898, 22.869], [-11.043, -12.442, 22.869], [-12.554, -7.206, 22.869], [-5.753, -13.75, 22.869], [-7.265, -8.515, 22.869], [-9.154, -10.478, 22.869], [-10.665, -5.243, 22.869], [-3.864, -11.787, 22.869], [-5.376, -6.552, 22.869], [-3.109, -14.405, 22.869], [-4.62, -9.17, 22.869], [-8.398, -13.096, 22.869], [-9.91, -7.861, 22.869]]}, "work_of_adhesion_is_capped": "The calculated work to part is larger than the metal's own work of cohesion, so the work of adhesion is the latter. The work to part is the interface's, and a margin of under about 0.1 J/m² doesn't settle which would break first.", "notes_on_the_results": {"warnings": ["To fit the cell, the film's area is reduced by over 5%. The metal's surface energy is that strained film's. The comparison with measurements used unstrained ones, so it doesn't test this one.", "The work to part, the contact angle and any cap on the work of adhesion are the strained film's too. A thick film or a drop would shed the strain, and its values would need a less strained cell."]}, "run_times": ["search of a film's placings with PET-MAD (181 atoms): 163 s on 16 vCPUs (AMD EPYC).", "r²SCAN+rVV10 relaxation of a slab, 5 runs (64 to 181 atoms): 61 to 1,101 s each on 16 vCPUs (AMD EPYC).", "r²SCAN+rVV10 relaxation of a metal's crystal and slab, 2 runs (32 atoms): 96 to 112 s each on 16 vCPUs (AMD EPYC)."]}